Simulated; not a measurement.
{"formula": "Ti3Nb", "space_group": "Pmmn", "property": "plasma frequency and Fermi velocity", "method": {"name": "r²SCAN", "program": "The DFT code and BoltzTraP2 26.3.1", "known_error": "In our tests on 28 metals, its plasma frequencies missed the measured ones by 13% in the median and were mostly too high, most of all in the magnets Fe and FeSn, at 1.7 and 2.6 times the measured."}, "notes": ["BoltzTraP2 interpolated the bands from 1701 irreducible k-points. The sums over the Fermi surface are at 300 K, without spin–orbit coupling. The plasma frequency is Drude's, unscreened. All electrons are taken to have one mean free path λ, which isn't calculated. Correlations that make electrons heavier are left out."], "values": {"plasma_frequency_eV": 3.93, "rms_fermi_velocity_1e5_m_per_s": 3.02, "resistivity_times_mean_free_path_1e-16_ohm_m2": 10.0, "lowest_plasma_frequency_eV": 3.8, "highest_plasma_frequency_eV": 4.18, "resistivity_times_mean_free_path_along_best_axis_1e-16_ohm_m2": 8.69, "resistivity_times_mean_free_path_along_worst_axis_1e-16_ohm_m2": 11.1}, "structure": {"origin_choice": 2, "cell": {"a": 4.716, "b": 5.626, "c": 5.257}, "sites": [["Ti", "2a", 0.25, 0.25, 0.1435], ["Ti", "4e", 0.25, 0.0013, 0.6385], ["Nb", "2b", 0.25, 0.75, 0.1254]], "relaxed_in": "r²SCAN", "starting_structure": "a calculated one from the Open Quantum Materials Database"}, "ground_state": {"method": "r²SCAN", "program": "dft", "energy_above_hull_meV_per_atom": 70, "magnetic_order": "none"}, "notes_on_the_results": {"notes": ["The plasma frequency is 4.18 eV along c, 3.80 along b and 3.80 along a, with a root mean square of 3.93. On their own k-mesh, these sums have 1.13 states per eV and atom at the Fermi level.", "The resistivity times λ is 8.69 × 10⁻¹⁶ Ω m² along c, 10.7 along a and 11.1 along b, with a harmonic mean of 10.0."]}, "run_times": {"this_property": ["r²SCAN single point with band energies (8 atoms, 300 k-points, bands at 100 k-points): 14 s on 4 vCPUs (AMD EPYC).", "r²SCAN single point with band energies, 6 runs (8 atoms, 300 k-points): from 9 s (bands at 250 k-points) to 35 s (bands at 1,701 k-points) on 16 vCPUs (AMD EPYC), summing to 93 s.", "BoltzTraP2, band interpolation and Boltzmann transport, 4 runs (8 atoms, 9 bands): from 3 s (100 irreducible k-points) to 19 s (1,701 irreducible k-points) on 4 vCPUs (AMD EPYC), summing to 32 s.", "Together these used 28 vCPU-minutes."]}}